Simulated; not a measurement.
{"formula": "CaRhSi2", "space_group": "Cmcm", "property": "plasma frequency and Fermi velocity", "method": {"name": "r²SCAN", "program": "The DFT code and BoltzTraP2 26.3.1", "known_error": "In our tests on 28 metals, its plasma frequencies missed the measured ones by 13% in the median and were mostly too high, most of all in the magnets Fe and FeSn, at 1.7 and 2.6 times the measured."}, "notes": ["BoltzTraP2 interpolated the bands from 238 irreducible k-points. The sums over the Fermi surface are at 300 K, without spin–orbit coupling. The plasma frequency is Drude's, unscreened. All electrons are taken to have one mean free path λ, which isn't calculated. Correlations that make electrons heavier are left out."], "caution": "The crystal's structure or ground state is in some doubt; see the notes after the results.", "structure": {"cell": {"a": 4.296, "b": 17.222, "c": 3.925}, "sites": [["Ca", "4c", 0, 0.1044, 0.25], ["Rh", "4c", 0, 0.3226, 0.25], ["Si", "4c", 0, 0.4604, 0.25], ["Si", "4c", 0, 0.7537, 0.25]], "relaxed_in": "r²SCAN", "starting_structure": "a calculated one from the Open Quantum Materials Database"}, "values": {"plasma_frequency_eV": 5.19, "rms_fermi_velocity_1e5_m_per_s": 7.0, "resistivity_times_mean_free_path_1e-16_ohm_m2": 13.1, "lowest_plasma_frequency_eV": 3.5, "highest_plasma_frequency_eV": 6.55, "resistivity_times_mean_free_path_along_best_axis_1e-16_ohm_m2": 8.07, "resistivity_times_mean_free_path_along_worst_axis_1e-16_ohm_m2": 28.6}, "ground_state": {"method": "r²SCAN", "program": "dft", "energy_above_hull_meV_per_atom": 38, "magnetic_order": "none"}, "notes_on_the_results": {"notes": ["The plasma frequency is 6.55 eV along c, 5.07 along a and 3.50 along b, with a root mean square of 5.19. On their own k-mesh, these sums have 0.38 states per eV and atom at the Fermi level.", "The resistivity times λ is 8.07 × 10⁻¹⁶ Ω m² along c, 14.4 along a and 28.6 along b, with a harmonic mean of 13.1.", "The remaining notes are on the crystal's structure and ground state.", "The crystal lies 38 meV per atom above another structure of this formula, one from Alexandria in space group P2_1/m."]}, "run_times": {"this_property": ["r²SCAN single point with band energies (8 atoms, 320 k-points, bands at 102 k-points): 19 s on 4 vCPUs (AMD EPYC).", "r²SCAN single point with band energies, 2 runs (8 atoms, 320 k-points): 7 s (bands at 238 k-points) and 9 s (bands at 320 k-points) on 16 vCPUs (AMD EPYC).", "BoltzTraP2, band interpolation and Boltzmann transport, 2 runs (8 atoms, 6 bands): 6 s (102 irreducible k-points) and 7 s (238 irreducible k-points) on 4 vCPUs (AMD EPYC).", "Together these used 6.4 vCPU-minutes."]}}